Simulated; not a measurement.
{"title": "Selective deposition: the packing of a layer of BuSH [butanethiol] on hydroxylated hexagonal La₂O₃(0001), with 10.0 OH per nm²", "series": [{"series": "Selective deposition: a layer of BuSH [butanethiol] on each surface", "what_changes": "the surface"}, {"series": "Selective deposition: a layer of each inhibitor on hydroxylated hexagonal La₂O₃(0001), with 10.0 OH per nm²", "what_changes": "the inhibitor"}], "layer": "a layer of C₄H₉S from BuSH, held by S–La bonds, in place of some of the face's OH", "equation": "BuSH + OH* → C₄H₉S* + H₂O", "notation": "A star marks what is bound to the surface.", "method": {"slab": "The slab was cut from the bulk crystal, with 2 layers of five planes, of which the lowest is held. Water was split on it, at places that were sought with the learned potential PET-MAD and ranked in r²SCAN+rVV10. Its top layer is an oxyhydroxide, with one OH in twelve buried. Its back is bare and relaxed. For this record DFT relaxed all but the 45 held atoms of the slab's 108 (La₃₆H₁₂O₆₀), in a periodic cell of 11.79 by 11.79 Å at 120° (1.20 nm²) that is 32.5 Å high.", "dft": "Plane-wave PAW DFT, with a cutoff of 540 eV (around which the plane waves fade out), the Γ point alone, Gaussian smearing of 0.01 eV and a dipole correction. Each gas is one molecule in a box, at the same cutoff. Structures were converged on r²SCAN+rVV10's own forces, nearly always to 0.04 eV/Å, and to 0.1 unless a doubt says otherwise, by our optimiser, in which a learned potential only chooses the next point. Each energy is then a single point with a search for lower electronic states, magnetic ones included. The values in HSE06-D3(BJ), optB88-vdW, rev-vdW-DF2 and ωB97M-V are such single points on r²SCAN+rVV10's structures, and not those methods' own minima or saddles.", "form": "Its form is the product of a first reaction on the clean face: condensation of its S–H with the face's O–H group. Our rule on r²SCAN+rVV10's rates picked it as the likeliest to last, of the forms that were calculated.", "search": "Molecules were added one at a time, from 621 starts in all, which the potential PET-MAD (PET-MAD-S 1.6, learned from r²SCAN without spin), with D3(BJ) added, relaxed and ranked. In that search each took the lowest site that was left, and the earlier ones kept theirs, though DFT may have preferred other sites at each coverage. The best were also annealed from 450 K with a second learned potential. At each listed coverage DFT took a few steps from the best few of each search, and relaxed the lowest. A lower packing may exist."}, "known_errors": ["This method's transition states missed our check against measurements: r²SCAN+rVV10 put 18 of 19, mostly of small molecules on silicon and metals, lower against the gas than experiments do, and was off by 0.38 eV on average (76% of their mean size, or 3.7 decades in a rate at 250 °C), and rev-vdW-DF2 by 0.30 eV (59%). A second check judged r²SCAN+rVV10's mean errors by pass marks that we fixed beforehand. Its measurements are mostly of small molecules, and its desorptions mostly of weakly bound ones, near 200 K. The 55 free-energy barriers to desorption from metals were 22% off, mostly too high, which passes, but is no better than guessing one value for all (rev-vdW-DF2 was 30% off, mostly too low, and misses). Without Au and Ag r²SCAN+rVV10's error is 32%, which would miss. The 31 on bare oxides and graphite were 18% off, which passes (rev-vdW-DF2 was 29% off, and misses). The 20 prefactors of desorption were 1.5 decades off, mostly too high, which only just passes, but is no better than guessing one value for all. The 16 free-energy barriers to a first reaction on metals were 26% off, mostly too low, which misses (rev-vdW-DF2 was 26% off, mostly too low, and misses). The 14 free-energy barriers to a layer's decomposition on metals were 51% off, mostly too high, which misses, and is no better than guessing one value for all (rev-vdW-DF2 was 50% off, and misses). The worst was four times too high, in a perfect layer that left its fragments no free site, and 3 more layers gave no value. The 10 chances that a precursor reacts at a collision were 4.2 decades off, too high in 8, which misses, and is no better than guessing one value for all (rev-vdW-DF2 was 4.0 decades off, too high in 8, and misses). About half of those references are our estimates from the dose that saturates a face, whereas the calculation is for its best site. The 12 chances that H₂ or CH₄ reacts at a collision with a metal were 1.6 decades off, too high in 12, which passes (rev-vdW-DF2 was 1.0 decades off, too high in 10, and passes). The 43 full layers' densities were 27% off, which misses. On metals the outcome was right for 42 of 43 molecules that react on heating, and 18 of 27 that leave whole, which misses. Another 5 of its slowest cases hadn't ended. No rate was checked for a precursor of Mo, Ru or Hf, on a native oxide, or for any precursor on a layer.", "Of 30 random early layers that were searched again, twice as hard and from another seed, 28 (nine on conductors) were compared in r²SCAN+rVV10, as the other two had since been given another form. The full layer's count changed in 10 (36%), by one molecule in seven and by two in three, so its density is rough. At the same coverage the mean energy of adding moved by 0.05 eV on average (4% of its mean size), either way. The first molecule's moved by over 0.1 eV in five, and by 0.69 eV (32%) at most.", "The ending has many forms. This is the lowest that a search found in this cell, and an adsorbate may bring about a lower one.", "Every molecule takes one form, that of the first on the clean face, and counts only if it lies about as close to the face as that. Later reactions, such as further bonds to the face or cross-links, are left out, as are the barriers to adding each molecule. The cell holds a whole number of molecules, so the density comes in steps of 0.83 per nm². A real layer has disorder and gaps that so small a cell can't show.", "Energies are electronic ones, extrapolated to no smearing, with no zero-point, thermal or entropy terms and no spin–orbit coupling. They hold for this slab and coverage, and the slab's size wasn't varied for this case.", "These are calculated steps on ideal slabs, and no forecast of whether or where a film grows, even where the methods agree. A rule that we built on such steps called 22 of 50 published cases of selective deposition rightly (44%), where always saying “no selectivity” gets 25.", "The La₂O₃ slab isn't in its lowest form. The values here count from the slab as it was prepared, unless they say otherwise. We didn't test whether a state has taken a lower form."], "coverages": {"about": "An energy of adding is the equation's, for each molecule that was added since the row before, and is negative where that is favourable. Heights are those of each molecule's top atom above the clean face's four highest heavy atoms. The hidden share and the widest opening (a circle's diameter) are of the molecules' van der Waals spheres, seen from straight above. The spacing is the mean distance to the nearest molecule's foot. Charges are Bader's, for each molecule's largest fragment. All but the energies are r²SCAN+rVV10's.", "in_order": [{"molecules": 0, "per_nm2": 0.0, "protons_on_the_face": {"O–H": 12}, "dipole_e_Å": 0.7, "levels_from_the_vacuum_eV": {"highest_filled": -4.61, "lowest_empty": -0.85}}, {"molecules": 1, "per_nm2": 0.8, "energy_of_adding_eV": {"r²SCAN+rVV10": -0.49, "rev-vdW-DF2": -0.37, "optB88-vdW": -0.43, "HSE06-D3(BJ)": -0.83, "ωB97M-V": -0.54}, "bonds_to_the_face": {"S–La": {"for_each_molecule": 3.0, "mean_Å": 3.17}}, "heights_Å": [4.4], "spacing_Å": 11.8, "hidden_share": 0.26, "widest_opening_Å": 7.4, "charge_e": -0.74, "protons_on_the_face": {"O–H": 11}, "dipole_e_Å": 0.58, "levels_from_the_vacuum_eV": {"highest_filled": -4.62, "lowest_empty": -0.83}}, {"molecules": 2, "per_nm2": 1.7, "bonds_to_the_face": {"S–La": {"for_each_molecule": 3.0, "mean_Å": 3.13}}, "heights_Å": [3.6, 4.3], "spacing_Å": 4.1, "hidden_share": 0.53, "widest_opening_Å": 5.2, "charge_e": -0.73, "protons_on_the_face": {"O–H": 10}, "dipole_e_Å": 0.47, "levels_from_the_vacuum_eV": {"highest_filled": -4.65, "lowest_empty": -0.74}}, {"molecules": 3, "per_nm2": 2.5, "bonds_to_the_face": {"S–La": {"for_each_molecule": 3.0, "mean_Å": 3.15}}, "heights_Å": [3.6, 3.9, 5.6], "spacing_Å": 4.2, "hidden_share": 0.72, "widest_opening_Å": 3.7, "charge_e": -0.72, "protons_on_the_face": {"O–H": 9}, "dipole_e_Å": 0.27, "levels_from_the_vacuum_eV": {"highest_filled": -4.84, "lowest_empty": -1.04}}, {"molecules": 4, "per_nm2": 3.3, "bonds_to_the_face": {"S–La": {"for_each_molecule": 3.0, "mean_Å": 3.15}}, "heights_Å": [3.7, 3.9, 5.5, 5.9], "spacing_Å": 4.0, "hidden_share": 0.9, "widest_opening_Å": 2.0, "charge_e": -0.71, "protons_on_the_face": {"O–H": 8}, "dipole_e_Å": 0.16, "levels_from_the_vacuum_eV": {"highest_filled": -4.87, "lowest_empty": -1.25}}, {"molecules": 5, "per_nm2": 4.2, "bonds_to_the_face": {"S–La": {"for_each_molecule": 3.0, "mean_Å": 3.11}}, "heights_Å": [3.6, 4.4, 6.1, 6.7, 6.8], "spacing_Å": 3.9, "hidden_share": 0.94, "widest_opening_Å": 1.5, "charge_e": -0.7, "protons_on_the_face": {"O–H": 7}, "dipole_e_Å": 0.15, "levels_from_the_vacuum_eV": {"highest_filled": -4.69, "lowest_empty": -1.17}}, {"molecules": 6, "per_nm2": 5.0, "bonds_to_the_face": {"S–La": {"for_each_molecule": 2.8, "mean_Å": 3.09}, "C–La": {"for_each_molecule": 0.3, "mean_Å": 3.14}}, "heights_Å": [5.4, 5.7, 6.4, 6.4, 6.6, 6.7], "spacing_Å": 3.8, "hidden_share": 0.97, "widest_opening_Å": 0.7, "charge_e": -0.68, "protons_on_the_face": {"O–H": 6}, "dipole_e_Å": 0.0, "levels_from_the_vacuum_eV": {"highest_filled": -4.83, "lowest_empty": -1.44}}, {"molecules": 7, "per_nm2": 5.8, "is": "the full layer", "bonds_to_the_face": {"S–La": {"for_each_molecule": 3.0, "mean_Å": 3.07}}, "heights_Å": [5.6, 5.9, 6.5, 6.6, 6.6, 6.7, 6.8], "spacing_Å": 3.7, "hidden_share": 0.98, "widest_opening_Å": 0.8, "charge_e": -0.68, "protons_on_the_face": {"O–H": 5}, "dipole_e_Å": -0.05, "levels_from_the_vacuum_eV": {"highest_filled": -4.86, "lowest_empty": -1.49}}, {"molecules": 8, "per_nm2": 6.7, "is": "one more than the full layer", "bonds_to_the_face": {"S–La": {"for_each_molecule": 3.0, "mean_Å": 3.04}}, "heights_Å": [5.5, 6.3, 6.6, 6.6, 6.6, 6.7, 6.7, 6.7], "spacing_Å": 3.8, "hidden_share": 1.0, "widest_opening_Å": 0.2, "charge_e": -0.67, "protons_on_the_face": {"O–H": 4}, "dipole_e_Å": 0.05, "levels_from_the_vacuum_eV": {"highest_filled": -4.73, "lowest_empty": -1.43}}]}, "full_layer": {"criterion": "By our own criterion the layer is full once further molecules would each gain over 1.0 eV less than the first, on average. That includes 0.2 eV, as its first molecule lies deeper than in the separate calculation on the clean face. The rest is, roughly and within bounds of our own, how much more weakly a molecule could bind and still be taken up and stay at 200 °C.", "molecules": 7, "per_nm2": 5.8, "count_by_each_method_among_the_listed_coverages": {"r²SCAN+rVV10": 7, "rev-vdW-DF2": 7, "optB88-vdW": 7, "HSE06-D3(BJ)": 7, "ωB97M-V": 7}}, "values": [{"quantity": "the energy of adding the first molecule", "eV": {"r²SCAN+rVV10": -0.49, "rev-vdW-DF2": -0.37, "optB88-vdW": -0.43, "HSE06-D3(BJ)": -0.83, "ωB97M-V": -0.54}, "agreement": "The slab's 5 methods with dispersion agree on the sign, and span 0.46 eV, or 94% of r²SCAN+rVV10's value."}, {"quantity": "the mean energy of adding a molecule, up to the full layer", "eV": {"r²SCAN+rVV10": -0.12, "rev-vdW-DF2": -0.07, "optB88-vdW": -0.17, "HSE06-D3(BJ)": -0.42, "ωB97M-V": -0.19}, "agreement": "The slab's 5 methods with dispersion agree on the sign, and span 0.35 eV, or 292% of r²SCAN+rVV10's value."}], "structure": {"about": "The full layer as r²SCAN+rVV10 relaxed it, in Å, without the hydrogens on carbon. The vacuum lies along +z.", "cell_in_the_plane": [[11.79, 0.0], [-5.89, 10.21]], "molecules": ["C 7.37 6.92 23.17; C 7.22 7.70 21.87; C 7.57 6.86 20.65; C 7.41 7.63 19.34; S 7.82 6.60 17.87", "C -2.64 3.32 23.28; C -3.32 3.45 21.92; C -2.34 3.30 20.76; C -3.03 3.45 19.41; S -1.85 3.47 18.02", "C 4.57 0.09 23.36; C 4.63 0.93 22.09; C 4.37 0.10 20.84; C 4.56 0.88 19.54; S 4.03 -0.07 18.06", "C 0.47 5.79 22.96; C -0.42 6.36 21.87; C 0.21 6.27 20.49; C -0.74 6.75 19.41; S -0.01 6.92 17.75", "C 8.57 -0.43 23.19; C 8.12 -1.13 21.92; C 8.14 -0.21 20.70; C 7.63 -0.90 19.45; S 7.68 0.19 18.00", "C 4.12 4.50 22.71; C 4.64 4.41 21.28; C 4.15 5.55 20.40; C 4.66 5.42 18.98; S 4.14 6.82 17.93", "C 0.66 1.00 22.57; C 0.61 0.91 21.05; C 1.13 2.18 20.39; C 1.22 2.03 18.88; S 1.86 3.56 18.10"], "atoms_of_the_face_that_they_are_bonded_to": "La 8.09 4.73 15.76; La 2.08 8.09 15.90; La 2.13 1.43 15.86; La -0.03 4.57 16.02; La 5.92 7.78 15.64; La 5.86 0.88 15.69; La 3.70 4.78 15.82; La -2.06 8.05 15.90; La 9.69 1.36 15.84"}, "run_times": ["search for a layer's packing with the learned potential PET-MAD and D3(BJ), 9 runs (122 to 234 atoms): 275 to 477 s each on 32 vCPUs (Intel Xeon).", "r²SCAN+rVV10 relaxation, with the learned potential PET-MAD choosing the steps, 3 runs (108 to 180 atoms): 24 to 135 s each on 16 vCPUs (AMD EPYC).", "r²SCAN+rVV10 single point, with a search for lower electronic states, 12 runs (108 to 216 atoms): 100 to 308 s each on 16 vCPUs (AMD EPYC, Intel Xeon).", "anneals by molecular dynamics, and relaxations with a learned potential, and not DFT, 9 runs (120 to 216 atoms): 117 to 185 s each on one shared H100.", "r²SCAN+rVV10 start of a relaxation, with the learned potential PET-MAD choosing the steps, 45 runs (120 to 216 atoms): 54 to 773 s each on 16 vCPUs (AMD EPYC, Intel Xeon).", "r²SCAN+rVV10 relaxation of a molecule in the DFT code, with the learned potential PET-MAD choosing the steps, 2 runs (3 to 15 atoms): 24 to 28 s each on 8 vCPUs (AMD EPYC, Intel Xeon).", "r²SCAN+rVV10 single point of a molecule in the DFT code, with a search for lower electronic states, 2 runs (3 to 15 atoms): 27 to 28 s each on 8 vCPUs (AMD EPYC, Intel Xeon).", "search for a layer's weakest molecule with the learned potential PET-MAD and D3(BJ) (206 atoms): 88 s on 16 vCPUs (AMD EPYC).", "rev-vdW-DF2 single point, with a search for lower electronic states, 10 runs (108 to 204 atoms): 63 to 185 s each on 16 vCPUs (AMD EPYC, Intel Xeon).", "optB88-vdW single point, with a search for lower electronic states, 10 runs (108 to 204 atoms): 67 to 470 s each on 16 vCPUs (AMD EPYC, Intel Xeon).", "HSE06-D3(BJ) single point, with a search for lower electronic states, 10 runs (108 to 204 atoms): 239 to 1,110 s each on 16 vCPUs (AMD EPYC, Intel Xeon).", "ωB97M-V single point, with a search for lower electronic states, 10 runs (108 to 204 atoms): 1,008 to 2,984 s each on 16 vCPUs (AMD EPYC, Intel Xeon).", "rev-vdW-DF2 single point of a molecule in the DFT code, with a search for lower electronic states, 2 runs (3 to 15 atoms): 13 to 24 s each on 8 vCPUs (AMD EPYC).", "optB88-vdW single point of a molecule in the DFT code, with a search for lower electronic states, 2 runs (3 to 15 atoms): 12 to 21 s each on 8 vCPUs (AMD EPYC).", "HSE06-D3(BJ) single point of a molecule in the DFT code, with a search for lower electronic states, 2 runs (3 to 15 atoms): 14 to 27 s each on 8 vCPUs (AMD EPYC).", "ωB97M-V single point of a molecule in the DFT code, with a search for lower electronic states, 2 runs (3 to 15 atoms): 36 to 72 s each on 8 vCPUs (AMD EPYC)."]}